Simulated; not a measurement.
{"formula": "EuSe", "space_group": "Fm-3m", "property": "the electronic and static permittivities, Born charges and optical vibrations at Γ", "method": {"name": "the dielectric response, starting from the crystal as relaxed in PBE0", "program": "our DFT code", "run_in": "PBE0", "as_run": ["Our DFT code calculated the response to a field and the vibrations at Γ by perturbation theory in PBE0, for the relaxed crystal, in its magnetic order."], "by_quantity": ["birefringence: PBE0, of the electrons alone, at long wavelengths; in size", "refractive index: PBE0, of the electrons alone, at long wavelengths"], "in_general": "Perturbation theory gives the electronic permittivity and, except in most magnets, the Born charges. Where it can't take the ground state's functional, another stands in. Harmonic vibrations give the ions' part. Against measurements, r²SCAN's electronic permittivity was typically 5% off (HSE06's 2%), at worst 31% high or 66% low, and the top frequency 3%. Across 120 crystals, r²SCAN's static permittivity was typically 4% off below 20, and 21% above. Our DFT code gives the electrons' response and force constants. A repeat uses VASP. Our own scripts take slopes where runs give only forces or Berry phases, impose symmetry and sum rules, find the modes, and apply Gonze and Lee's formulas."}, "structure": {"cell": {"a": 6.213}, "sites": [["Eu", "4a", 0, 0, 0], ["Se", "4b", 0.5, 0.5, 0.5]], "relaxed_in": "PBE0", "starting_structure": "a measured one from the Crystallography Open Database"}, "values": {"electronic_permittivity": 5.87, "static_permittivity": 12.8, "refractive_index": 2.423, "birefringence": 0, "lowest_optical_vibration_at_Γ_in_cm⁻¹": 120, "highest_vibration_at_Γ_without_the_longitudinal_shift_in_cm⁻¹": 120, "highest_vibration_at_Γ_with_the_longitudinal_shift_in_cm⁻¹": 176}, "notes_on_the_results": {"notes": ["Our DFT code calculated the response to a field and the vibrations at Γ by perturbation theory in PBE0, for the relaxed crystal, in its magnetic order.", "Electronic permittivity ε∞, with the ions held: 5.87. Well below the gap and above the vibrations, the mean gives a refractive index of 2.423.", "Born charges in e, as means over directions: Eu +2.50, Se −2.50.", "Static permittivity, with the ions free and the cell held: 12.8. The ions' part comes from the vibration at 120 cm⁻¹, whose kinetic energy is 66% Se and 34% Eu.", "Optical vibrations at Γ, without the longitudinal shift, in cm⁻¹: 120* (×3). Those marked * are infrared-active. With the field that a long polar wave brings, the highest frequency in any direction is 176 cm⁻¹."]}, "run_times": {"this_calculation": ["Our DFT code, PBE0 DFPT Γ-point phonons with their ground state (2 atoms, 9×9×9 k-mesh, spin-polarised): 4.5 min on 32 vCPUs (Intel Xeon).", "Our DFT code, PBE0 single point (2 atoms, 5×5×5 k-mesh, spin-polarised): 11 s on 16 vCPUs (Intel Xeon).", "Our DFT code, PBE0 DFPT permittivity and Born charges with their ground state (2 atoms, 5×5×5 k-mesh, spin-polarised): 2.1 min on 16 vCPUs (Intel Xeon).", "Our DFT code, PBE0 DFPT permittivity and Born charges with their ground state (2 atoms, 8×8×8 k-mesh, spin-polarised): 1.8 min on 32 vCPUs (Intel Xeon).", "Together these used 3.9 vCPU-hours."]}}